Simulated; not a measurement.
{"formula": "Na3Y3MoO8", "space_group": "C2/m", "property": "effective masses", "method": {"name": "r²SCAN+U without spin–orbit coupling or phonons, as the bare bands' conductivity masses, averaged over each edge's carriers at 300 K", "program": "The DFT code and BoltzTraP2 26.3.1"}, "notes": ["A carrier's mass is the harmonic mean over directions.", "The distance to the next band is the least at one k-point, among the states within 0.1 eV of the edge.", "The moments are held in their order, which a real crystal may have lost at 300 K. Another order, even of nearly the same energy, can halve or double a heavy mass.", "Values are capped at 50 mₑ. A heavier mass is only rough, and the interpolation's noise can make it far too light.", "These masses can depend strongly on the U, and with the same U two codes differed by a quarter in one of our tests. Real carriers in such a crystal may hop as small polarons, which are left out.", "The remaining notes are on the crystal's structure and ground state.", "The gap in r²SCAN+U may be too narrow, but a U on Mo or W can also open a gap in a crystal that is really a metal.", "r²SCAN+U can choose the wrong magnetic order, or give one to a crystal that really has none.", "With a U, an order of the d orbitals can distort a crystal far more than it really does."], "caution": "Some of these results are doubtful; see the notes after them.", "structure": {"cell": {"a": 11.633, "b": 6.666, "c": 6.672, "beta": 124.95}, "sites": [["Na", "2a", 0, 0, 0], ["Na", "4f", 0.25, 0.25, 0.5], ["Y", "2d", 0, 0.5, 0.5], ["Y", "4e", 0.25, 0.25, 0], ["Mo", "2c", 0, 0, 0.5], ["O", "4i", 0.2241, 0, 0.7461], ["O", "4i", 0.2645, 0, 0.2405], ["O", "8j", 0.0102, 0.2263, 0.7179]], "relaxed_in": "r²SCAN+U (U = 2.7 eV on Mo)", "starting_structure": "a calculated one from the Alexandria database"}, "values": {"electron_mass_mₑ": 3.6, "electron_masses_by_direction_mₑ": {"along b": 1.5, "along c": 5.7, "normal to the bc plane": "over 50"}, "electron_density_of_states_mass_mₑ": 4.7, "effective_density_of_conduction_states_at_300_K_per_cm3": 2.6e+20, "distance_to_the_next_conduction_band_of_its_spin_eV": 0.96, "hole_mass_mₑ": "over 50", "hole_masses_by_direction_mₑ": {"at 9° from the normal to the ab plane": 33, "along b": "over 50", "at 9° from a": "over 50"}, "hole_density_of_states_mass_mₑ": 18, "effective_density_of_valence_states_at_300_K_per_cm3": 2e+21, "distance_to_the_next_valence_band_of_its_spin_eV": 0.07}, "ground_state": {"method": "r²SCAN+U", "program": "dft", "energy_above_hull_meV_per_atom": 69, "magnetic_order": "antiferromagnetic"}, "notes_on_the_results": {"notes": ["Electrons: 1.51 mₑ along b, 5.66 along c and 670 normal to the bc plane, with a harmonic mean of 3.56. Their density-of-states mass, with all bands and valleys, is 4.71 mₑ. At the edge's own wavevector, the next band of its spin lies 0.96 eV higher. Among the states within 0.1 eV of the edge, that vertical distance is no smaller.", "Holes: 33.1 mₑ at 9° from the normal to the ab plane, 84 along b and 120 at 9° from a, with a harmonic mean of 59. Their density-of-states mass, with all bands and valleys, is 18.2 mₑ. At the edge's own wavevector, the next band of its spin lies 0.12 eV lower. Among the states within 0.1 eV of the edge, that vertical distance falls to about 0.07 eV.", "The magnetic cell is twice as large as the crystal's primitive cell. That folds the bands, so the next band can be the same one, brought from another wavevector.", "The remaining notes are on the crystal's structure and ground state.", "The crystal's structure is within 0.1 Å of space group R-3m.", "The crystal's relaxation began in space group R-3m with 15 atoms in the primitive cell, and didn't keep that symmetry."], "on_the_method": {"known_error": "We have no test on magnets or on bands as narrow as its electrons' and holes', whose masses depend strongly on the functional and the U, and whose real carriers often hop as small polarons."}}, "run_times": {"this_property": ["r²SCAN+U single point with band energies, 5 runs (30 atoms, 100 k-points, spin-polarised): from 56 s (bands at 42 k-points) to 4.7 min (bands at 259 k-points) on 16 vCPUs (Intel Xeon), summing to 13 min.", "BoltzTraP2, band interpolation and Boltzmann transport (30 atoms, 6 bands, 501 irreducible k-points): 3 s on 4 vCPUs (AMD EPYC).", "Together these used 3.4 vCPU-hours."]}}